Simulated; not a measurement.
{"formula": "YAg", "space_group": "Pm-3m", "property": "relaxed structure and ground state", "method": {"name": "r²SCAN", "program": "ABINIT 10.8.3", "in_general": "The crystal is relaxed with density functional theory in ABINIT, a plane-wave PAW code, using r²SCAN, a meta-GGA functional, with spin. DFT starts from a learned potential's guess (PET-MAD or PET-OMat) where that lies near the starting structure, and from the starting structure too where the guess goes far. A few collinear magnetic orders are tried wherever a moment survives, and the relaxation keeps the starting symmetry unless such an order lowers it. All this is at 0 K, for perfectly ordered crystals, without zero-point energy, spin–orbit coupling, a Hubbard U or long-range dispersion forces. ABINIT's PAW files are the JTH set, which was made with PBE."}, "structure": {"cell": {"a": 3.625}, "sites": [["Y", "1a", 0, 0, 0], ["Ag", "1b", 0.5, 0.5, 0.5]], "relaxed_in": "r²SCAN", "starting_structure": "a measured one from the Crystallography Open Database", "before_relaxation": {"space_group": "Pm-3m", "cell": {"a": 3.61}, "sites": [["Y", "1a", 0, 0, 0], ["Ag", "1b", 0.5, 0.5, 0.5]]}}, "values": {"volume_Å3_per_atom": 23.81, "density_g_per_cm3": 6.86, "formation_energy_eV_per_atom": -0.332, "band_gap_eV": 0.0, "magnetic_order": "none"}, "measured": ["Measured at an unlisted temperature: a = 3.610 Å (IMD special report series 10, 303, 1964; COD 1509564). The relaxed volume is 1.2% larger."], "notes_on_the_results": {"notes": ["Relaxed YAg: space group Pm-3m, 2 atoms in the primitive cell, 23.81 Å³ per atom, 6.86 g/cm³", "Neighbours: Y has 8 Ag at 3.14 Å and 6 Y at 3.62 Å. Ag has 8 Y at 3.14 Å and 6 Ag at 3.62 Å.", "Formation energy: −0.332 eV per atom, from hcp Y (space group P6_3/mmc, ferromagnetic in r²SCAN, unlike the real metal; the moments lower it by about 40 meV per atom) and fcc Ag (space group Fm-3m).", "Magnetism: no moments. No lower state came from starting with parallel or opposed spins.", "Band gap (r²SCAN): none, so it is a metal. The density of states at the Fermi level, averaged over about 0.1 eV, is 0.56 per eV per atom."]}, "run_times": {"this_calculation": ["ABINIT, r²SCAN single point, 6 runs (light settings): from 25 s (2 atoms, 5×5×5 k-mesh, spin-polarised) to 98 s (4 atoms, 432 k-points, spin-polarised) on 16 vCPUs, summing to 5.8 min.", "The learned potential PET-OMat, finite-difference Hessian to precondition DFT's relaxation, 2 runs (2 atoms): 8 to 9 s each on 4 vCPUs (AMD EPYC).", "ABINIT, r²SCAN relaxation, 2 runs (2 atoms, 3 steps): 78 s (11×11×11 k-mesh) and 2.1 min (2,916 k-points) on 16 vCPUs (Intel Xeon).", "ABINIT, r²SCAN single point with band energies (2 atoms, 11×11×11 k-mesh, bands at 91 k-points): 44 s on 16 vCPUs (Intel Xeon).", "Together these used 2.7 vCPU-hours."]}}